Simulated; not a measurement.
{"formula": "BaCrS2", "space_group": "P4/nmm", "property": "band gap", "method": {"name": "HSE06, without phonons or spin–orbit coupling", "program": "dft", "known_error": "In our tests on 44 magnetic insulators of 3d metals, HSE06 missed the measured gap, mostly an edge of absorption, by 0.7 eV on average, and was usually too wide."}, "notes": ["Whether the gap is direct is judged in the zone of the magnetic cell, which is twice as large as the crystal's primitive cell and folds its bands.", "HSE06 can open a false gap in a magnetic chalcogenide, pnictide or intermetallic compound of V, Cr, Fe, Co or Ni that is really a metal, or make a real gap far too wide: in one of our tests three times the measured one.", "The remaining notes are on the crystal's structure and ground state.", "r²SCAN can give a metal moments that are too large, or that the real one lacks, and can choose the wrong order.", "r²SCAN puts the magnetic metals Cr, Fe and Co too low in energy beside many of their compounds, so this crystal's energy above the hull may be too high."], "caution": "The crystal's structure or ground state is in some doubt; see the notes after the results.", "structure": {"origin_choice": 2, "cell": {"a": 4.615, "c": 9.147}, "sites": [["Ba", "2c", 0.25, 0.25, 0.3114], ["Cr", "2c", 0.25, 0.25, 0.9158], ["S", "2a", 0.75, 0.25, 0], ["S", "2c", 0.25, 0.25, 0.6512]], "relaxed_in": "r²SCAN", "starting_structure": "a measured one from the Crystallography Open Database"}, "values": {"band_gap_eV": 1.14, "gap_type": "direct", "least_direct_gap_eV": 1.14}, "ground_state": {"method": "r²SCAN", "program": "dft", "energy_above_hull_meV_per_atom": 14, "band_gap_eV": 0.0, "magnetic_order": "antiferromagnetic", "kind_of_order_is_decided_in_this_method": false}, "notes_on_the_results": {"notes": ["The structure was relaxed as a metal's, since r²SCAN leaves it no gap.", "The remaining notes are on the crystal's structure and ground state.", "The crystal's relaxation began in space group Pmmn with 8 atoms in the primitive cell, and ended within 0.03 Å of the higher symmetry of space group P4/nmm.", "The magnetic order is undecided, since the lowest states are too close to rank with confidence.", "The ground state's bands, in r²SCAN, touch or overlap only slightly, and that functional can close a real gap."]}, "run_times": {"this_property": ["HSE06 single point with band energies (16 atoms, 36 k-points, bands at 2 k-points, spin-polarised): 7.8 min on 16 vCPUs (AMD EPYC)."]}}